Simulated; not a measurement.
{"formula": "MgCo2S4", "space_group": "Fd-3m", "property": "surface energy and band edges", "of": {"face": "(1 1 0)", "terminations": ["MgCoS2, with S at 1.48 Å beneath it as cut", "S, with Co at 0.24 Å beneath it as cut"]}, "method": {"name": "r²SCAN on a slab, with HSE06 for the band edges that are marked so", "program": "dft", "known_error": "In our tests on ten faces, ionisation energies were on average 0.4 eV off in HSE06 and 0.8 in r²SCAN, and up to 1.1 and 1.7 too low (MgO), and seven faces' affinities 0.3 and 0.4 eV off on average, and up to 0.9 and 1.2; the surface energy is untested."}, "notes": ["The slab has no spin, so any moment that Co would take up at the face is left out.", "The band edges given are the crystal's own.", "The surface stress is rough: in our test on one face of a metal, it went from 0.8 to 1.9 N/m with the mesh and the thickness.", "The cut breaks 11.9 Co–S (2.28 Å) and 3.0 Mg–S (2.41 Å) bonds per nm², for the two new faces together.", "The slab's two sides differ, so its energy and stress are their means, and any pair of numbers is in the order of the terminations.", "The slab is bare and stoichiometric. A learned potential (PET-OMat) chose its cut and starting positions, from which r²SCAN relaxed it, with its middle held. A reconstruction may have been missed.", "The remaining notes are on the crystal's structure and ground state.", "The gap in r²SCAN is typically 20 to 30% too narrow, by our tests."], "caution": "Some of these results are doubtful; see the notes after them.", "structure": {"origin_choice": 2, "cell": {"a": 9.758}, "sites": [["Mg", "8a", 0.125, 0.125, 0.125], ["Co", "16d", 0.5, 0.5, 0.5], ["S", "32e", 0.2674, 0.2674, 0.2674]], "relaxed_in": "r²SCAN", "starting_structure": "a calculated one from the Materials Project", "slab": {"atoms": 70, "thickness_A": 17.2, "surface_cell": {"a": 6.9, "b": 9.76, "gamma": 90.0}}}, "values": {"mean_surface_energy_J_per_m2": 1.08, "ionisation_energy_eV": [5.66, 6.48], "electron_affinity_eV": [4.51, 5.33], "ionisation_energy_hse06_eV": [5.78, 7.01], "electron_affinity_hse06_eV": [3.84, 5.08], "work_function_eV": [5.1, 5.92], "mean_tensile_surface_stress_averaged_over_directions_N_per_m": -0.1, "outer_atoms_move_out_from_slab_middle_A": [{"Mg": -0.45, "Co": -0.3, "S": 0.03}, {"S": 0.1}]}, "ground_state": {"method": "r²SCAN", "program": "dft", "energy_above_hull_meV_per_atom": 71, "magnetic_order": "none"}, "notes_on_the_results": {"notes": ["The slab has no gap, because its faces have states of their own or charge passes between them. Moments or a larger reconstruction could open a gap and lower the energy.", "The band edges in HSE06 rest on its gap for the crystal, of 1.93 eV. If this gap lies between the filled and the empty d levels of Co, HSE06 may overstate it, since in pyrite it sets such levels over 1 eV farther apart than GW does (Zhang and Jiang, 2021, Front. Chem. 9, 747972).", "HSE06 was run on a mesh that is coarse for a slab with no gap, so its band edges are less sure."]}, "run_times": {"this_property": ["The learned potential PET-OMat, first guess at the structure, which DFT may not use (14 atoms): 7 s on 4 vCPUs (AMD EPYC).", "The learned potential PET-OMat, screening and relaxations of candidate slabs, 3 runs (at most 128 atoms): from 2.8 min (1 face) to 8.0 min (7 faces) on 16 vCPUs (AMD EPYC), summing to 14 min.", "r²SCAN single point, 20 runs: from 13 s (28 atoms, 105 k-points) to 9.0 min (140 atoms, 24 k-points, cell with vacuum) on 16 vCPUs, summing to 41 min.", "r²SCAN single point, 9 runs: from 12 s (14 atoms, 45 k-points) to 4.5 min (14 atoms, 912 k-points) on 4 vCPUs (Intel Xeon), summing to 13 min.", "r²SCAN relaxation in a fixed cell, 8 runs (cell with vacuum): from 28 s (42 atoms, 6 k-points, 5 steps) to 3.4 min (140 atoms, 8 k-points, 5 steps) on 16 vCPUs, summing to 12 min.", "r²SCAN single point with band energies, 2 runs (bands at 14 k-points, cell with vacuum): 97 s (84 atoms, 40 k-points) and 4.5 min (140 atoms, 15 k-points) on 16 vCPUs (AMD EPYC).", "r²SCAN single point with band energies, 2 runs (14 atoms, bands at 1 k-point): 6 s (3×3×3 k-mesh) and 8 s (4×4×4 k-mesh) on 4 vCPUs (Intel Xeon).", "HSE06 single point with band energies (14 atoms, 4×4×4 k-mesh, bands at 2 k-points): 21 s on 16 vCPUs (AMD EPYC).", "HSE06 single point, 3 runs (cell with vacuum): from 2.4 min (56 atoms, 6 k-points) to 12 min (84 atoms, 6 k-points) on 16 vCPUs, summing to 18 min.", "Together these used 25 vCPU-hours.", "These runs were for 6 cuts of its faces together."]}}